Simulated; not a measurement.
{"property": "adsorption energy", "adsorbate": "Hf(MeCp)2Me(OMe)", "adsorbate_name": "methoxo(methyl)bis(methylcyclopentadienyl)hafnium", "adsorbate_formula": "C14H20HfO", "surface": "Ru(0001), with a full layer of H in fcc hollows", "series": ["Adsorption of compounds of Hf on Ru(0001), with a full layer of H in fcc hollows, changing the ligands", "Adsorption of Hf(MeCp)2Me(OMe) on Ru(0001), changing how the surface is ended"], "definition": "The energy of the slab with one adsorbate, less those of the relaxed clean slab and the free adsorbate, so that a negative one means binding. It has no zero-point, thermal or spin–orbit term.", "method": "Plane-wave PAW DFT, with a dipole correction and Gaussian smearing of 0.2 eV, extrapolated to none. r²SCAN+rVV10 relaxed the slabs at a cutoff of 570 eV with a shifted 2×2 mesh, and their energies are single points with a shifted 3×3 mesh. rev-vdW-DF2 and vdW-DF2 each relaxed the lowest structure and its references again, with no search of its own (so a looser form may be lower in it) and with the slab scaled to its own lattice, at 510 eV (570 for vdW-DF2). The free adsorbate is in a box, at Γ with 0.01 eV of smearing, relaxed from a conformer that the learned potential OrbMol chose. The DFT code's cutoffs are the middle of a smooth edge, and its single points have its search for lower electronic states. The slab's runs have no spin.", "slab": "The slab was cut from the bulk crystal, with 4 atomic layers. The lowest 2 are held at the bulk's places. Its pattern was then repeated in a wider cell. Its cell has 100 Ru and 25 H, and one adsorbate on one side, which is 0.63 per nm².", "search": "The learned potential PET-MAD with D3 and another learned potential proposed poses from 240 starts and 48 further moves. DFT took a few steps in 14 trials, and went on to relax 5. The search was for the whole molecule, and didn't look for its reactions, whose products may lie much lower. A further search with PET-MAD, from 80 more starts, let the molecule's ligands slip on its metal, and DFT's trials include its best whole poses. Starts were put in contact, so a barrier may lie between the gas and a structure here.", "known_errors": "This sort of face wasn't checked against measurements. On others r²SCAN+rVV10 mostly bound small adsorbates too strongly, with mean errors of 23% for atoms, radicals and CO on bare metals, 31% for other molecules there and 41% on bare conducting compounds. Against the RPA on its own structures, on Cu, Ru, Mo and TiN, r²SCAN+rVV10 bound molecules more strongly by 0.42 eV on average (44%, in 38 cases), and atoms and radicals by 0.45 eV (12%, in 17). rev-vdW-DF2 did so by 21% and 13%. In 70 random cases, two searches that were at least as thorough as this one differed by over 0.05 eV in five (by up to 1.2 eV, or about 50%), and in a sixth only one of them found a minimum with the molecule whole. So a lower structure is missed in a few per cent or more. In 25 cases, 1.3 to 2 times the area moved the energy by 0.02 eV on average (1%), and 0.19 at most. On ten metallic faces two more held layers moved CO's and O's energies by 0.06 eV on average (2%), and by 0.13 at most.", "adsorption_energy_eV": {"r²SCAN+rVV10": -0.87, "rev-vdW-DF2": -0.71, "vdW-DF2": -0.67}, "agreement": "The 3 functionals agree on the sign. They span 0.20 eV, or 23% of r²SCAN+rVV10's value.", "log10_of_the_desorption_rate_per_s": {"about": "Only an estimate, which takes the binding energy for the barrier. Its prefactor of 1e16 per second is assumed, and could be off by two or three powers of ten. Each 0.1 eV of error in the energy is about another, and r²SCAN+rVV10 mostly binds too strongly, so the true rate is probably higher, and may lie outside the range. A reaction may come first.", "150 °C": {"r²SCAN+rVV10": 6, "range_over_the_functionals": [6, 8]}, "300 °C": {"r²SCAN+rVV10": 8, "range_over_the_functionals": [8, 10]}}, "in_r²SCAN+rVV10": {"geometry": {"about": "A bond here is a distance within 0.4 Å of the sum of two covalent radii, or 0.3 Å with H.", "binding": "No atom of it is within bonding distance of the surface, and it has no ordinary hydrogen bond.", "pair_that_comes_nearest_to_a_bond_ang": {"adsorbate H to surface Ru": 2.76}, "height_of_its_lowest_C_over_the_outermost_Ru_ang": 3.57, "its_most_changed_bonds_free_and_adsorbed_ang": {"Hf–C": [[2.536, 2.547], [2.555, 2.544], [2.53, 2.519], [2.501, 2.491]], "Hf–O": [[1.931, 1.941]]}, "largest_move_in_the_slab_but_for_H_ang": {"Ru": 0.0}, "shortest_distance_to_its_periodic_images_ang": 5.22}, "parts_of_the_energy_eV": {"straining_the_slab": 0.01, "straining_the_adsorbate": 0.03, "between_its_periodic_images_without_the_slab": -0.01, "joining_the_two_in_those_shapes": -0.9}, "rVV10's_term_within_the_whole_eV": -0.74, "bader_charges_e": {"net_on_the_adsorbate's_atoms": 0.01}, "dipole_of_the_free_adsorbate_debye": 1.68, "work_function_clean_and_covered_eV": [5.08, 4.61], "d_band_centre_of_the_clean_site_from_the_fermi_level_eV": {"Ru": -1.81}, "other_relaxed_structures": [{"binding": "No atom of it is within bonding distance of the surface, and it has no ordinary hydrogen bond.", "energy_from_the_same_zero_eV": -0.83}, {"binding": "It has become C14H21HfO (with H from the slab, with no bond to the surface). Within the slab 3 Ru–H bonds opened.", "energy_from_the_same_zero_eV": -0.66}], "structure": {"about": "In Å, from the slab's nearest atom, with z along the outward normal.", "cell_ang": [[13.485, 0.0, 0.0], [-6.743, 11.678, 0.0], [0.0, 0.0, 31.0]], "adsorbate": ["Hf -0.88 2.35 4.05", "C 1.33 2.26 5.20", "C 1.67 2.31 3.82", "C 2.38 3.42 3.12", "C 1.20 1.12 3.24", "C 0.62 0.31 4.25", "C 0.71 1.01 5.47", "H 1.56 3.03 5.93", "H 1.91 3.63 2.15", "H 3.42 3.16 2.94", "H 2.35 4.34 3.71", "H 1.27 0.87 2.19", "H 0.17 -0.66 4.11", "H 0.36 0.67 6.43", "C -2.20 3.98 5.44", "C -3.14 3.41 4.54", "C -3.85 4.11 3.43", "C -3.25 2.04 4.87", "C -2.38 1.76 5.96", "C -1.73 2.97 6.31", "H -1.88 5.01 5.44", "H -4.94 3.99 3.52", "H -3.56 3.72 2.45", "H -3.64 5.18 3.43", "H -3.88 1.32 4.37", "H -2.25 0.80 6.43", "H -1.01 3.10 7.10", "C -1.86 0.98 2.55", "H -2.76 1.43 2.12", "H -1.15 0.81 1.73", "H -2.15 -0.01 2.93", "C -0.69 5.25 2.66", "O -0.60 3.89 2.91", "H -1.44 5.46 1.89", "H 0.27 5.65 2.30", "H -0.97 5.81 3.56"], "nearest_atoms_of_the_slab": ["H 0.00 0.00 0.00", "H -1.38 2.40 0.01", "H -2.74 4.68 0.01", "H -1.38 7.04 0.01", "H -0.01 4.68 -0.01", "H -2.76 0.00 0.00", "H 2.67 4.70 0.01", "H 1.31 2.34 0.01", "H -4.07 2.35 0.01", "H 2.67 0.02 0.01", "Ru -1.38 0.80 -1.02", "H 1.31 7.02 0.01", "Ru -1.38 5.47 -1.03", "H 4.02 2.35 0.01", "Ru 1.32 0.80 -1.02", "H -5.42 4.69 0.01", "Ru 2.67 3.13 -1.02", "Ru -4.08 0.79 -1.02", "Ru 1.32 5.47 -1.02", "H -1.38 -2.31 0.02", "Ru -2.73 3.13 -1.02", "H -4.08 7.02 0.01", "H -5.43 0.02 0.01", "Ru -0.03 3.13 -1.02", "Ru -0.03 -1.54 -1.02", "H 5.36 4.69 0.01", "H 1.32 -2.32 0.01"]}}, "as_the_other_functionals_relaxed_it": {"rev-vdW-DF2": {"lattice_longer_by_percent": 0.5, "distance_from_its_H_to_Ru_ang": 2.78}, "vdW-DF2": {"lattice_longer_by_percent": 3.6, "distance_from_its_H_to_Ru_ang": 2.98}}, "orbital_levels_from_the_vacuum_eV": {"about": "An empty level within 1.2 eV of the vacuum is left out.", "r²SCAN+rVV10": {"free_adsorbate": {"highest_filled": -5.34}}}, "runs_below": "They are those on the slab with its adsorbate, and any that ran out of memory. The references' had like inputs, and are left out with their warnings. The first steps were stopped after six on purpose, which the DFT code can call a failure.", "run_times": ["relaxations with a learned potential, and not DFT (161 atoms): 53 s on one shared H100.", "search for poses with the learned potential PET-MAD-S 1.6.0 and D3, 2 runs (161 atoms): 1,859 to 2,740 s each on 16 vCPUs (AMD EPYC).", "run in the DFT code that needed more memory, 14 runs: 152 to 389 s each on 8 vCPUs (AMD EPYC, Intel Xeon).", "r²SCAN+rVV10 first steps from several poses in the DFT code, 4 runs (161 atoms): 880 to 2,242 s each on 16 vCPUs (AMD EPYC).", "r²SCAN+rVV10 relaxation, 7 runs (161 atoms): 443 to 1,400 s each on 16 vCPUs (AMD EPYC, Intel Xeon).", "r²SCAN+rVV10 single point, 5 runs (161 atoms): 347 to 1,473 s each on 32 vCPUs (AMD EPYC, Intel Xeon).", "rev-vdW-DF2 relaxation (161 atoms): 1,233 s on 16 vCPUs (AMD EPYC).", "rev-vdW-DF2 single point (161 atoms): 112 s on 32 vCPUs (AMD EPYC).", "vdW-DF2 relaxation (161 atoms): 1,521 s on 16 vCPUs (Intel Xeon).", "vdW-DF2 single point (161 atoms): 186 s on 32 vCPUs (Intel Xeon)."]}